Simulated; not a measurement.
{"formula": "ScWN3", "space_group": "P2_1/m", "property": "doping limits", "method": {"name": "r²SCAN supercells of the charged native defects, at one k-point, corrected for their size, and set against HSE06's band edges", "program": "VASP 6.6.1, with our DFT code for the band edges and the permittivity, and pydefect 0.10.1 for the correction", "known_error": "Where two crystals' limits differed by 0.75 eV or more, the one with the lower value had reached the higher measured carrier density in 26 of 26 p-type pairs, mostly against three oxides, and 36 of 47 n-type ones, and in wide gaps the limits can be too hopeful by 0.7 eV or more."}, "notes": ["The limits are from vacancies of Sc, W and N; interstitial Sc, W and N; the antisites N on Sc, N on W, Sc on N, W on N, W on Sc and Sc on W. Net charges are in brackets, with any spin. With its electrons paired, each is taken at its usual charges, or, if it has none, at growing charges of both signs, up to one that is too great for it, and beyond 4 only as far as its ions' full charges lead. Unpaired electrons are tried where one of those states has a level for them. A listed state needn't be the defect's stable one anywhere in the gap, and at a high charge may include carriers that the host traps beside it. The supercell has 80 atoms, and its images lie 10.6 Å apart. There, at one mean-value k-point, away from Γ, VASP relaxed 136 defect structures with PBEsol, and then, with r²SCAN, each defect's best at each charge that it held. A relaxation stops, often at its first step in the second functional, once it is predicted to gain under 4 meV more in the first or 8 meV in the second, and that gain is counted. One that runs out of steps may have up to 50 meV left. The size correction (after Kumagai and Oba) uses a static permittivity of 14 to 24 by axis.", "A limit is the Fermi level at which the first of these native defects costs nothing, and says nothing of whether a dopant dissolves or is shallow.", "The remaining notes are on the crystal's structure and ground state.", "The gap in r²SCAN is typically 20 to 30% too narrow, by our tests."], "structure": {"cell": {"a": 5.319, "b": 3.466, "c": 7.907, "beta": 107.91}, "sites": [["Sc", "2e", 0.0291, 0.25, 0.3276], ["W", "2e", 0.4823, 0.25, 0.8165], ["N", "2e", 0.2062, 0.25, 0.606], ["N", "2e", 0.6291, 0.25, 0.1129], ["N", "2e", 0.783, 0.25, 0.759]], "relaxed_in": "r²SCAN", "starting_structure": "a calculated one from the Open Quantum Materials Database"}, "values": {"host_band_gap_eV": 2.58, "p_type_limit_above_valence_band_eV": 1.16, "n_type_limit_below_conduction_band_eV": -0.22, "growth_for_these_limits": "the only one that competing phases leave"}, "ground_state": {"method": "r²SCAN", "program": "our DFT code", "energy_above_hull_meV_per_atom": 4, "magnetic_order": "none"}, "notes_on_the_results": {"notes": ["Aligned by the mean electrostatic potential, HSE06's valence-band top lies 0.43 eV below r²SCAN's, and its conduction-band bottom 0.34 eV above r²SCAN's, whose gap is 1.81 eV with the supercell's settings. These values leave out spin–orbit coupling, which hardly changes the ground state's gap. HSE06 can make a gap this wide too narrow, and both limits too hopeful. In our tests the limits were up to 0.7 eV too hopeful in main-group oxides and nitrides, and the gaps fell shortest in salts, while those of titanates and a tantalate were about right. The chemical potentials are bounded by the crystal's competing phases, calculated in our DFT code with r²SCAN at 0 K, and by N₂ at 1000 K and 1 bar, with free energies from CODATA and the NIST-JANAF tables. Any lower form of its own formula is ignored. These energies put the crystal 3 meV per atom above its competing phases of other formulas, which is within the functional's error, so it is taken as level with them, which narrows the chemical potentials' range or fixes them.", "p-type limit: 1.16 eV, counted from the valence-band top into the gap. With the Fermi level there, W on Sc (3+) and interstitial Sc (3+) cost nothing. This is with chemical potentials, counted from the elements at 0 K, of −4.36 eV for Sc, −1.40 eV for W and 0.00 eV for N, in equilibrium with solid ScN from the Materials Project and solid W₂N₃ from the Materials Project. By these energies the crystal can't form from N₂ at 1000 K and 1 bar (−1.03 eV for N).", "In that growth, with the Fermi level at the valence-band top, the formation energies, in the order in which the donors would pin it, are −3.49 eV for W on Sc (3+), −3.48 eV for interstitial Sc (3+), −1.93 eV for W on Sc (2+, spin 1/2), −1.80 eV for interstitial Sc (2+, spin 1/2), −2.50 eV for the N vacancy (3+), −4.11 eV for interstitial W (5+, spin 1/2), −4.48 eV for interstitial W (6+), −4.04 eV for W on N (6+, spin 1/2), −3.87 eV for Sc on N (6+), −3.09 eV for W on N (5+), −3.06 eV for Sc on N (5+, spin 1/2), −3.77 eV for W on N (7+), −2.08 eV for Sc on N (4+), −1.85 eV for W on N (4+, spin 1/2), −0.89 eV for the N vacancy (2+, spin 1/2), −1.31 eV for interstitial N (3+), −3.39 eV for W on N (8+, spin 1/2), −0.46 eV for Sc on N (3+, spin 1/2), −0.20 eV for interstitial N (2+, spin 1/2), 0.60 eV for W on N (3+), 0.36 eV for the N vacancy (+), 2.37 eV for N on Sc (4+, spin 1), 1.34 eV for Sc on N (2+, spin 1), 0.70 eV for interstitial N (+), 2.46 eV for N on Sc (3+, spin 1/2), 2.32 eV for N on Sc (2+), 2.62 eV for W on N (2+, spin 1/2), 6.67 eV for N on W (3+), 5.26 eV for N on W (2+, spin 1/2), 4.03 eV for N on Sc (+, spin 1/2), 4.11 eV for Sc on N (+, spin 1/2), 4.64 eV for W on N (+) and 4.66 eV for N on W (+). Where a defect costs more at a greater charge, by these energies it never takes that charge with the Fermi level in the gap. W on Sc (3+) has 6 N at 1.81 to 2.38 Å, where Sc had 6 N at 2.11 to 2.29 Å.", "n-type limit: −0.22 eV, counted from the conduction-band bottom into the gap, and so inside the band. Only with the Fermi level there would Sc on W (3−) cost nothing. In a gap this wide, the error in that edge leaves it open whether n-type doping is hindered. This is in the same growth.", "In that growth, with the Fermi level at the conduction-band bottom, the formation energies, in the order in which the acceptors would pin it, are 0.67 eV for Sc on W (3−), 1.54 eV for the Sc vacancy (3−), 1.67 eV for interstitial N (3−), 5.13 eV for the W vacancy (6−), 3.76 eV for N on Sc (4−), 4.96 eV for the W vacancy (5−, spin 1/2), 2.00 eV for Sc on W (2−, spin 1/2), 3.25 eV for N on W (3−), 3.50 eV for N on Sc (3−, spin 1/2), 2.45 eV for interstitial N (2−, spin 1/2), 3.52 eV for N on Sc (2−), 3.53 eV for the Sc vacancy (2−, spin 1/2), 1.90 eV for interstitial N (−), 2.44 eV for N on W (−), 2.47 eV for the N vacancy (−), 3.76 eV for N on Sc (−, spin 1/2) and 6.29 eV for W on N (−). Where a defect costs more at a greater charge, by these energies it never takes that charge with the Fermi level in the gap. Sc on W (3−) has 5 N at 1.96 to 2.22 Å, where W had 5 N at 1.79 to 2.23 Å.", "N on Sc (5+) is left out, since it doesn't hold that charge here, and takes electrons from the valence band or from distant atoms. The N vacancy (3−), the N vacancy (2−), N on Sc (6−), N on Sc (5−), N on W (5−), N on W (2−), N on W (4−), Sc on N (2−), Sc on N (−), W on N (3−) and W on N (2−) are left out, since each doesn't hold that charge here, and gives electrons to the conduction band or to distant atoms. Whether a defect holds a charge was tested only in PBEsol or r²SCAN, so a state that is left out might be held with the Fermi level between r²SCAN's band edge and HSE06's. The n-type limit lies beyond r²SCAN's own band edge, so such a state could pin the Fermi level sooner. A hole or an electron in a wide orbital that is made of a band's own states is taken to move with that band's edge from r²SCAN to HSE06. The formation energies above include that change, which is 0.43 eV for N on Sc (4+, spin 1), 0.43 eV for N on Sc (3+, spin 1/2), 0.87 eV for N on W (+), 1.73 eV for N on W (3+), 0.43 eV for N on W (2+, spin 1/2), 0.69 eV for Sc on N (+, spin 1/2) and 0.43 eV for the Sc vacancy (2−, spin 1/2)."]}, "run_times": {"this_property": ["Our DFT code, r²SCAN single point (10 atoms, 72 k-points): 7 s on 4 vCPUs (AMD EPYC).", "Our DFT code, HSE06 single point with band energies (10 atoms, 72 k-points, bands at 4 k-points): 72 s on 16 vCPUs (AMD EPYC).", "Our DFT code, r²SCAN single point with band energies (10 atoms, 150 k-points, bands at 4 k-points): 8 s on 4 vCPUs (AMD EPYC).", "Our DFT code, r²SCAN DFPT Γ-point phonons, permittivity and Born charges with their ground state (10 atoms, 120 k-points, further k-points of its own for the field's response): 31 s on 16 vCPUs (AMD EPYC).", "pydefect, finite-size charge corrections, 190 runs: 2 to 4 s each on 4 vCPUs, summing to 7.3 min.", "Its runs, timed or not, include those on the perfect crystal, and any on an element, but not those behind its hull of competing phases."]}}